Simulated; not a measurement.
{"formula": "SrIrGe", "space_group": "P-6m2", "property": "electric field gradients and quadrupole couplings", "method": {"name": "r²SCAN", "program": "dft", "known_error": "These runs use's own PAW data, which differ from the ground state's."}, "notes": ["The gradients are for atoms at rest. Vzz is the tensor's principal value of largest size. A coupling is the size of eQVzz/h, for the isotope's tabulated quadrupole moment Q (Stone, IAEA, INDC(NDS)-0833, 2021).", "Spin–orbit coupling is left out, which can move the gradients at and beside Ir. In our tests it moved some heavy elements' by next to nothing, and Bi's in Bi₂Se₃ by over half."], "caution": "Some of these results are doubtful; see the notes after them.", "structure": {"cell": {"a": 4.174, "c": 4.718}, "sites": [["Sr", "1a", 0, 0, 0], ["Ir", "1d", "1/3", "2/3", 0.5], ["Ge", "1f", "2/3", "1/3", 0.5]], "relaxed_in": "r²SCAN", "starting_structure": "a calculated one from the Alexandria database"}, "values": {"sites": {"Sr": {"Vzz_1e21_V_per_m2": -6.42, "asymmetry": 0.0, "isotope": "87Sr", "quadrupole_coupling_size_MHz": 47.3, "highest_NQR_line_MHz": 7.89}, "Ir": {"Vzz_1e21_V_per_m2": 13.5, "asymmetry": 0.0, "Vzz_axis": "along c", "isotope": "191Ir", "quadrupole_coupling_size_MHz": 267, "highest_NQR_line_MHz": 133}, "Ge": {"Vzz_1e21_V_per_m2": 12.2, "asymmetry": 0.0, "isotope": "73Ge", "quadrupole_coupling_size_MHz": 57.8, "highest_NQR_line_MHz": 9.64}}}, "ground_state": {"method": "r²SCAN", "program": "dft", "energy_above_hull_meV_per_atom": 62, "magnetic_order": "none"}, "notes_on_the_results": {"notes": ["By Löwdin's projections in the DFT code, Ir's d orbitals hold 8.18 electrons, and dxy + dx²−y² − (dxz + dyz)/2 − dz² is −0.25, with z along the axis of Vzz. These counts move charge from anions to cations, so they compare only between sites with like neighbours, and to about 0.03 electron. A positive imbalance makes Vzz more positive, but uneven p orbitals, which aren't counted, often outweigh it.", "The gradient at Ir is less sure than the known error says.", "At Sr and Ge, a coarser mesh of k-points may change the gradient by up to a quarter, or by 0.04 × 10²¹ V/m² where it is small.", "The remaining notes are on the crystal's structure and ground state.", "Another structure of this formula, one from Alexandria in space group P4/nmm, lies 50 meV per atom below the crystal."]}, "run_times": {"this_property": ["r²SCAN single point with electric field gradients (3 atoms, 17,496 k-points): 3.2 min on 4 vCPUs (Intel Xeon).", "r²SCAN single point with electric field gradients on a coarser k-mesh as a check (3 atoms, 6,800 k-points): 44 s on 4 vCPUs (Intel Xeon).", "r²SCAN single point (3 atoms, 3,584 k-points): 34 s on 4 vCPUs (Intel Xeon).", "Together these used 18 vCPU-minutes."]}}